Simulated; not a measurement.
{"formula": "Cs2PtH4", "space_group": "P4_2/mnm", "property": "electronic permittivity and Born charges", "method": {"name": "HSE06 perturbation theory, with the ions held, on the structure from r²SCAN", "program": "dft", "known_error": "In our tests of HSE06 on 19 crystals without moments, the electronic permittivity was typically 2% from the measured one, and at worst 35% too low."}, "notes": ["The indices and the reflectance, at normal incidence, hold well below the gap and above the vibrations, and the polarisability is by Clausius and Mossotti's relation. A single permittivity is a mean over directions, and the single index and the reflectance follow from the mean electronic permittivity. The principal indices are listed lowest first, and the birefringence is their spread.", "Tensors have x along a and y in the plane of a and b, and a Born tensor is that of the atom at its site's listed position, with a row for each direction of the field. An element's sites are numbered in the structure's order.", "The structure's stability wasn't tested in HSE06.", "The values leave out spin–orbit coupling.", "The remaining notes are on the crystal's structure and ground state.", "The gap in r²SCAN is typically 20 to 30% too narrow, by our tests.", "With spin–orbit coupling a gap in r²SCAN is usually too narrow, so it needn't be nearer the real one than the gap without."], "structure": {"cell": {"a": 6.195, "c": 8.779}, "sites": [["Cs", "4d", 0, 0.5, 0.25], ["Pt", "2a", 0, 0, 0], ["H", "4e", 0, 0, 0.1878], ["H", "4f", 0.1883, 0.1883, 0]], "relaxed_in": "r²SCAN", "starting_structure": "a calculated one from the Materials Project"}, "values": {"electronic_permittivity": 2.75, "refractive_index": 1.66, "principal_refractive_indices": [1.652, 1.652, 1.667], "birefringence": 0.015, "reflectance_below_the_gap": 0.061, "electronic_polarisability_Å3_per_formula_unit": 14.8, "electronic_permittivity_tensor": [[2.73, 0, 0], [0, 2.73, 0], [0, 0, 2.78]], "born_charges_e": [{"site": "Cs", "mean": 1.18, "tensor": [[1.21, 0.01, 0], [-0.01, 1.21, 0], [0, 0, 1.13]]}, {"site": "Pt", "mean": -0.88, "tensor": [[-1.15, 0.8, 0], [0.8, -1.15, 0], [0, 0, -0.34]]}, {"site": "H1", "mean": -0.37, "tensor": [[-0.08, 0.09, 0], [0.09, -0.08, 0], [0, 0, -0.97]]}, {"site": "H2", "mean": -0.37, "tensor": [[-0.56, -0.4, 0], [-0.4, -0.56, 0], [0, 0, 0.01]]}]}, "ground_state": {"method": "r²SCAN", "program": "dft", "energy_above_hull_meV_per_atom": 0, "magnetic_order": "none"}, "run_times": {"this_property": ["HSE06 single point (14 atoms, 8 k-points): 7 s on 16 vCPUs (AMD EPYC).", "HSE06 DFPT permittivity and Born charges with their ground state (14 atoms, 8 k-points, further k-points of its own for the field's response): 35 s on 16 vCPUs (AMD EPYC).", "Together these used 11 vCPU-minutes."]}}